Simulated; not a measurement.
{"formula": "SrCaY2Se4", "space_group": "P2/m", "property": "electric field gradients and quadrupole couplings", "method": {"name": "r²SCAN+rVV10", "program": "dft", "known_error": "In our tests on 74 crystals, 83 quadrupole couplings of various elements lay typically 10% from the measured ones, and within 25% four times in five, though small ones can be far off."}, "notes": ["The gradients are for atoms at rest. Vzz is the tensor's principal value of largest size. A coupling is the size of eQVzz/h, for the isotope's tabulated quadrupole moment Q (Stone, IAEA, INDC(NDS)-0833, 2021). A site's number counts its element's sites in the structure's order."], "values": {"sites": {"Sr": {"Vzz_1e21_V_per_m2": -0.77, "asymmetry": 0.5, "isotope": "87Sr", "quadrupole_coupling_size_MHz": 5.71, "highest_NQR_line_MHz": 0.932}, "Ca": {"Vzz_1e21_V_per_m2": -0.26, "asymmetry": 0.73, "Vzz_axis": "at 52° to its shortest bond (to Se)", "isotope": "43Ca", "quadrupole_coupling_size_MHz": 0.254, "highest_NQR_line_MHz": 0.051}, "Y1": {"Vzz_1e21_V_per_m2": -0.2, "asymmetry": 0.45}, "Y2": {"Vzz_1e21_V_per_m2": 0.35, "asymmetry": 0.33}, "Se1": {"Vzz_1e21_V_per_m2": -2.4, "asymmetry": 0.11}, "Se2": {"Vzz_1e21_V_per_m2": 2.54, "asymmetry": 0.15}}}, "structure": {"cell": {"a": 7.159, "b": 4.131, "c": 7.292, "beta": 109.16}, "sites": [["Sr", "1a", 0, 0, 0], ["Ca", "1e", 0.5, 0.5, 0], ["Y", "1f", 0, 0.5, 0.5], ["Y", "1g", 0.5, 0, 0.5], ["Se", "2m", 0.2528, 0, 0.7413], ["Se", "2n", 0.2601, 0.5, 0.2633]], "relaxed_in": "r²SCAN+rVV10", "starting_structure": "a calculated one from the Alexandria database"}, "ground_state": {"method": "r²SCAN+rVV10", "program": "dft", "energy_above_hull_meV_per_atom": 28, "magnetic_order": "none"}, "notes_on_the_results": {"notes": ["At Sr, Y1, Y2, Se1 and Se2, a coarser mesh of k-points may change the gradient by up to a quarter, or by 0.04 × 10²¹ V/m² where it is small."]}, "run_times": {"this_property": ["r²SCAN+rVV10 single point with electric field gradients, 2 runs (8 atoms): 19 s (972 k-points) and 35 s (1,936 k-points) on 16 vCPUs (AMD EPYC)."]}}